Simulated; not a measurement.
{"material": "amorphous SiO₂/largely crystalline HfO₂ with an oxide layer of 50% Hg and 50% Sn", "family": "dipole layers between amorphous silica and largely crystalline hafnia", "design": {"dopant": "Hg", "codopant": "Sn", "share": 50}, "added_cations_1e14_per_cm2": {"Hg": 3.63, "Sn": 3.63}, "method": "Learned potentials made this structure. NEP89 quenched the two films, and PET-MAD relaxed them, and then, with every mass set to 25 u, melted the middle of the stack at 5000 K, held it at 3200 K for 4.5 ps, cooled it to 1400 K in 9 ps and then to 100 K, and relaxed it. r²SCAN at 500 eV (PAW, Γ point, dipole correction) then relaxed it for up to 12 steps, towards 0.12 eV/Å. Atoms tagged 0 stayed where the potentials put them, and those tagged 2 moved as one body. The undoped stacks' and crystalline oxides' values were calculated beforehand in the DFT code, with the same PAW files. A threshold shift is the vacuum step of a blank, which is the same stack with a layer of HfO₂, less this stack's.", "check_against_measurements": "This method missed its check: for six elements, differences between mean shifts were 0.32 V off, where 0.25 was allowed and predicting no change gives 0.44. That supports a large change's direction, and not its size. The other quantities are unchecked. No measured shift was compared for Hg. No measured shift was compared for Sn.", "limits": "There is no silicon channel, gate metal or fixed charge, and the layer was put at the interface by hand. The potentials have no explicit long-range electrostatics. PET-MAD's energies favour large dipoles more than r²SCAN's do, so it probably exaggerates differences between layers. The slab's free faces can set its gap. The melt's height is fixed by an assumed volume for each oxide, which the added thickness mostly repeats.", "note": "This is one small glass. Its step scatters from glass to glass by 0.6 to 1.2 V, depending on the layer, so only the mean of many is a prediction. A state's shares are as the DFT code divides it among the atoms, and another division would give other shares.", "zero_of_the_shifts": "The blank only adds HfO₂ to HfO₂, which should shift nothing, yet its vacuum step lies 0.26 ± 0.05 V from that of the stack with no layer, for an unknown cause. So the zero of these shifts is unsure by about that much, and those from the blank were mostly more negative than the measured ones.", "threshold_shift_of_all_cells_V": {"mean": -0.387, "standard_error": 0.074, "cells": 104, "mean_from_the_stack_with_no_layer": -0.126}, "r2SCAN": {"vacuum_step_hafnia_less_silica_eV": -2.336, "slab_gap_eV": 1.832, "highest_filled_state_shares": {"O": 0.94, "Si": 0.05, "Hf": 0.0, "Hg": 0.0, "Sn": 0.0}, "lowest_empty_state_shares": {"O": 0.52, "Si": 0.01, "Hf": 0.05, "Hg": 0.26, "Sn": 0.16}, "threshold_shift_V": 1.046, "largest_force_left_eV_per_angstrom": 0.156, "dopants": {"Hg": {"effective_coordination_number": 2.69, "oxygen_bond_angstrom": 2.124, "share_of_its_oxygens_on_Si": 0.27, "share_of_its_oxygens_on_Hf": 0.82}, "Sn": {"effective_coordination_number": 5.23, "oxygen_bond_angstrom": 2.047, "share_of_its_oxygens_on_Si": 0.05, "share_of_its_oxygens_on_Hf": 0.9}}, "Si_O_Si_bridges": 46, "oxygens_on_one_Si": 5, "O_O_bonds": 0}, "structure_from_the_learned_potentials": {"cell_angstrom": [10.5, 10.5, 29.0], "elements": "O O O Si O Si Si Si Si O O O Si O O Si O O Si O Si O O Si O Si O Si O Si O O O O O Si O O Si O Si O O O O O O Si O O O O O O O Si O Si Si Si Si O Si O O O O O Si O O O O Hf O Hf Hf O O O O O O O O O Hf Hf O O O Hf O Hf O O O O Hf O Hf O O O Hf O Hf Hf O O O O Hf Hf Hf O Hf Hf O Hf O O O Hf Hf Hf O O O Hf O Hf O O O O O O O O Hf O O O O O O Hg Hg Hg O O Sn Sn O O Sn O O O Sn O Hg O", "tags": "10100111100101111100001100001000111111010101001000010001111010110101010022122122122221112121112222212211211121221221111211112212122111212111122211111111111111111111", "positions_angstrom": [[3.201, 5.598, 9.76], [8.64, 5.703, 7.5], [2.402, 9.873, 9.048], [5.654, 4.928, 6.691], [6.681, 10.021, 8.8], [6.058, 0.971, 9.038], [0.154, 3.942, 13.153], [0.261, 8.247, 11.566], [1.828, 4.931, 9.195], [6.353, 4.644, 8.137], [8.553, 8.902, 7.382], [0.702, 2.597, 12.36], [1.719, 0.686, 8.481], [8.51, 1.305, 11.923], [7.338, 6.175, 11.702], [8.985, 10.322, 11.407], [4.665, 0.886, 9.846], [10.464, 9.853, 11.901], [2.967, 1.622, 5.912], [2.766, 3.223, 5.601], [8.082, 9.222, 8.88], [2.188, 3.916, 7.97], [7.687, 7.888, 9.699], [1.6, 2.545, 11.011], [8.873, 7.211, 5.353], [7.969, 4.474, 8.347], [9.904, 9.843, 5.341], [2.728, 4.519, 6.555], [9.618, 4.787, 12.225], [0.227, 0.651, 5.882], [0.451, 7.987, 6.723], [4.494, 1.259, 5.419], [7.307, 3.646, 11.976], [9.068, 10.176, 9.764], [8.478, 4.56, 9.852], [2.481, 8.32, 9.412], [1.269, 1.541, 9.791], [5.869, 8.067, 11.728], [8.563, 2.838, 5.959], [3.15, 2.252, 11.502], [8.208, 5.837, 5.93], [7.03, 1.952, 9.897], [2.876, 1.287, 7.506], [5.725, 1.666, 12.141], [8.455, 3.114, 7.573], [5.592, 3.574, 5.825], [1.36, 4.946, 13.557], [9.53, 8.482, 6.169], [0.432, 0.506, 7.498], [6.58, 5.996, 5.882], [1.726, 0.815, 5.22], [1.052, 8.033, 10.152], [4.114, 5.325, 6.816], [0.811, 6.047, 8.509], [7.326, 1.817, 5.544], [7.583, 7.799, 11.355], [4.034, 10.241, 12.077], [4.367, 1.165, 11.4], [4.4, 8.637, 11.918], [1.43, 6.865, 7.257], [7.158, 2.123, 11.508], [1.761, 5.754, 6.106], [8.229, 4.871, 11.426], [1.284, 4.034, 10.417], [8.563, 4.352, 5.274], [3.8, 8.177, 13.426], [5.712, 1.647, 7.658], [3.606, 8.138, 10.576], [5.797, 2.002, 6.087], [7.821, 9.357, 11.968], [2.737, 7.598, 7.887], [9.898, 2.016, 5.578], [8.127, 2.806, 21.966], [9.601, 9.805, 23.351], [1.512, 6.11, 18.042], [9.602, 2.805, 23.351], [1.763, 8.055, 22.248], [4.191, 4.541, 19.683], [0.396, 4.553, 23.719], [2.876, 6.305, 21.963], [6.034, 3.298, 14.762], [5.597, 6.307, 21.77], [8.455, 1.057, 23.78], [3.204, 4.555, 23.778], [8.125, 6.308, 21.967], [1.497, 2.75, 18.122], [5.265, 2.766, 19.728], [7.846, 8.217, 18.335], [0.396, 8.056, 23.722], [6.392, 3.065, 18.049], [5.596, 9.806, 21.77], [5.387, 6.332, 19.629], [9.02, 2.698, 18.19], [2.961, 4.541, 18.101], [0.35, 2.805, 21.763], [5.644, 1.055, 23.726], [2.878, 2.806, 21.963], [8.456, 8.058, 23.78], [4.35, 2.804, 23.353], [6.718, 8.073, 20.137], [7.014, 1.057, 22.255], [3.203, 1.056, 23.776], [2.363, 7.849, 16.026], [9.128, 9.91, 18.067], [7.015, 4.556, 22.253], [10.471, 6.847, 14.944], [7.884, 4.462, 18.378], [0.045, 9.816, 19.617], [0.347, 9.804, 21.764], [4.172, 4.311, 16.338], [0.348, 6.306, 21.764], [8.457, 4.558, 23.779], [5.308, 2.338, 16.344], [7.012, 8.057, 22.256], [1.766, 4.554, 22.248], [1.449, 0.98, 20.08], [1.937, 6.759, 14.204], [2.786, 7.967, 18.179], [6.891, 6.348, 18.226], [4.347, 9.805, 23.354], [1.532, 8.065, 19.967], [3.97, 2.524, 18.014], [4.04, 6.378, 17.985], [0.369, 6.24, 19.682], [1.764, 1.056, 22.247], [9.601, 6.306, 23.351], [9.519, 4.739, 19.538], [5.645, 4.555, 23.724], [1.514, 4.506, 20.118], [4.348, 6.304, 23.354], [5.6, 2.805, 21.769], [5.209, 9.775, 19.693], [3.787, 9.79, 18.119], [1.282, 9.914, 17.956], [3.203, 8.055, 23.776], [9.48, 1.025, 19.945], [0.396, 1.056, 23.719], [6.712, 1.166, 20.038], [9.911, 3.559, 14.527], [9.525, 7.824, 19.422], [0.091, 2.796, 19.6], [2.875, 9.806, 21.964], [8.124, 9.806, 21.967], [5.644, 8.055, 23.729], [4.155, 1.032, 19.983], [7.196, 1.279, 16.415], [6.569, 9.814, 18.203], [0.166, 8.693, 16.34], [8.55, 2.376, 15.329], [3.929, 9.784, 14.711], [8.488, 7.94, 16.432], [9.349, 7.494, 11.595], [5.313, 5.105, 14.853], [7.93, 1.003, 18.388], [4.054, 0.933, 15.831], [8.474, 4.868, 16.561], [2.675, 0.989, 18.433], [6.766, 6.385, 14.611], [3.81, 5.612, 13.713], [4.198, 8.008, 19.82], [8.616, 6.314, 15.296], [6.704, 4.538, 20.148], [3.635, 5.486, 11.685], [1.298, 7.754, 12.707]]}, "structure_after_r2SCAN": {"cell_angstrom": [10.5, 10.5, 29.0], "elements": "O O O Si O Si Si Si Si O O O Si O O Si O O Si O Si O O Si O Si O Si O Si O O O O O Si O O Si O Si O O O O O O Si O O O O O O O Si O Si Si Si Si O Si O O O O O Si O O O O Hf O Hf Hf O O O O O O O O O Hf Hf O O O Hf O Hf O O O O Hf O Hf O O O Hf O Hf Hf O O O O Hf Hf Hf O Hf Hf O Hf O O O Hf Hf Hf O O O Hf O Hf O O O O O O O O Hf O O O O O O Hg Hg Hg O O Sn Sn O O Sn O O O Sn O Hg O", "tags": "10100111100101111100001100001000111111010101001000010001111010110101010022122122122221112121112222212211211121221221111211112212122111212111122211111111111111111111", "positions_angstrom": [[3.224, 5.621, 9.727], [8.64, 5.703, 7.5], [2.348, 9.856, 9.072], [5.654, 4.928, 6.691], [6.681, 10.021, 8.8], [6.051, 0.964, 9.033], [0.241, 3.887, 12.951], [0.331, 8.194, 11.656], [1.845, 4.933, 9.193], [6.353, 4.644, 8.137], [8.553, 8.902, 7.382], [0.645, 2.464, 12.266], [1.719, 0.686, 8.481], [8.52, 1.263, 11.937], [7.389, 6.147, 11.682], [9.037, 10.289, 11.407], [4.667, 0.826, 9.858], [10.518, 9.819, 11.908], [2.967, 1.622, 5.912], [2.766, 3.223, 5.601], [8.082, 9.222, 8.88], [2.188, 3.916, 7.97], [7.742, 7.88, 9.699], [1.637, 2.488, 10.982], [8.873, 7.211, 5.353], [7.969, 4.474, 8.347], [9.904, 9.843, 5.341], [2.728, 4.519, 6.555], [9.704, 4.803, 12.117], [0.227, 0.651, 5.882], [0.451, 7.987, 6.723], [4.494, 1.259, 5.419], [7.354, 3.611, 11.998], [9.082, 10.167, 9.768], [8.486, 4.508, 9.846], [2.513, 8.304, 9.407], [1.25, 1.539, 9.764], [5.965, 8.04, 11.698], [8.563, 2.838, 5.959], [3.145, 2.131, 11.535], [8.208, 5.837, 5.93], [7.021, 1.939, 9.906], [2.876, 1.287, 7.506], [5.726, 1.65, 12.126], [8.455, 3.114, 7.573], [5.592, 3.574, 5.825], [1.575, 4.716, 13.294], [9.53, 8.482, 6.169], [0.432, 0.506, 7.498], [6.58, 5.996, 5.882], [1.726, 0.815, 5.22], [1.176, 7.948, 10.276], [4.114, 5.325, 6.816], [0.811, 6.047, 8.509], [7.326, 1.817, 5.544], [7.664, 7.769, 11.351], [4.114, 10.141, 12.127], [4.385, 1.068, 11.416], [4.487, 8.551, 11.83], [1.43, 6.865, 7.257], [7.176, 2.086, 11.512], [1.761, 5.754, 6.106], [8.255, 4.845, 11.405], [1.382, 4.007, 10.44], [8.563, 4.352, 5.274], [3.859, 7.896, 13.251], [5.712, 1.647, 7.658], [3.739, 8.143, 10.457], [5.797, 2.002, 6.087], [7.89, 9.323, 11.988], [2.737, 7.598, 7.887], [9.898, 2.016, 5.578], [8.568, 2.022, 21.813], [10.042, 9.021, 23.198], [1.879, 5.381, 17.89], [10.044, 2.021, 23.198], [2.205, 7.271, 22.095], [4.61, 3.794, 19.624], [0.838, 3.769, 23.566], [3.318, 5.521, 21.81], [6.346, 2.579, 14.648], [6.039, 5.523, 21.616], [8.897, 0.272, 23.626], [3.646, 3.771, 23.624], [8.566, 5.524, 21.814], [1.853, 1.952, 17.928], [5.672, 2.007, 19.607], [8.222, 7.416, 18.152], [0.837, 7.272, 23.568], [6.752, 2.376, 17.889], [6.038, 9.022, 21.617], [5.779, 5.553, 19.507], [9.397, 1.904, 18.08], [3.31, 3.794, 18.075], [0.791, 2.021, 21.61], [6.086, 0.271, 23.573], [3.32, 2.022, 21.81], [8.897, 7.274, 23.627], [4.792, 2.02, 23.2], [7.138, 7.324, 19.989], [7.455, 0.273, 22.102], [3.645, 0.272, 23.623], [2.869, 7.18, 15.906], [9.532, 9.137, 17.892], [7.457, 3.772, 22.1], [10.891, 6.268, 15.024], [8.308, 3.683, 18.339], [0.486, 9.036, 19.461], [0.789, 9.02, 21.611], [4.517, 3.562, 16.172], [0.789, 5.522, 21.611], [8.898, 3.774, 23.626], [5.636, 1.702, 16.272], [7.453, 7.273, 22.103], [2.207, 3.77, 22.095], [1.919, 0.18, 19.882], [2.242, 6.46, 14.056], [3.193, 7.174, 18.018], [7.28, 5.545, 18.144], [4.789, 9.021, 23.201], [1.936, 7.292, 19.829], [4.331, 1.886, 17.971], [4.425, 5.571, 17.874], [0.751, 5.476, 19.528], [2.206, 0.272, 22.094], [10.042, 5.522, 23.198], [9.959, 3.911, 19.49], [6.086, 3.771, 23.57], [1.983, 3.736, 19.919], [4.79, 5.52, 23.2], [6.041, 2.021, 21.616], [5.621, 8.99, 19.543], [4.175, 8.983, 18.009], [1.656, 9.139, 17.752], [3.644, 7.271, 23.622], [9.927, 0.216, 19.786], [0.837, 0.272, 23.566], [7.166, 0.42, 19.864], [9.842, 3.597, 14.303], [9.936, 7.036, 19.205], [0.509, 1.979, 19.441], [3.317, 9.022, 21.811], [8.566, 9.022, 21.814], [6.085, 7.271, 23.575], [4.602, 0.256, 19.782], [7.596, 0.644, 16.227], [6.968, 9.052, 18.025], [0.423, 8.057, 16.223], [8.797, 2.021, 15.193], [4.011, 9.287, 14.769], [8.702, 7.115, 16.262], [9.408, 7.467, 11.603], [5.59, 4.401, 14.655], [8.326, 0.211, 18.181], [4.129, 0.332, 16.049], [9.045, 4.201, 16.638], [3.108, 0.226, 18.149], [7.177, 5.495, 14.526], [4.157, 5.221, 13.594], [4.612, 7.227, 19.688], [9.046, 5.476, 15.176], [7.119, 3.741, 20.046], [3.896, 5.303, 11.561], [1.267, 7.68, 12.88]]}, "run_times": ["melt and quench of 2 cells with the learned potential PET-MAD, 64 runs (164 atoms): 2,399 to 5,592 s each on 4 vCPUs (AMD EPYC, Intel Xeon).", "r²SCAN relaxation, 123 runs (164 atoms): 128 to 1,615 s each on 16 vCPUs (AMD EPYC, Intel Xeon).", "HSE06 single point, 4 runs (164 atoms): 412 to 1,012 s each on 16 vCPUs (AMD EPYC, Intel Xeon)."]}